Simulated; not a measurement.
{"material": "amorphous As₃₀Se₆₁Te₉", "family": "selector and phase-change alloys", "design": {"base": "Se", "second": "As", "second_percent": 30, "third": "Te", "third_percent": 9, "fourth": null, "fourth_percent": 0}, "nominal_atomic_percent": {"As": 30.0, "Se": 61.0, "Te": 9.0}, "method": "One cell of this glass, which learned potentials quenched from the melt and DFT then relaxed. One cell's values scatter about the glass's. The melts were cooled under a load, which was chosen to bring six trial glasses near their measured densities. So fast a quench leaves more disorder than a real glass has, and the composition may really crystallise or unmix. VASP then calculated the cells in r²SCAN+rVV10 at one k-point, without spin. A cell counts as relaxed if no force is over 0.15 eV/Å. A learned potential proposes how the ions follow a strain or a field, and directions in which it slides are pinned. That can leave one cell's modulus a fifth too high. The moduli are Voigt's averages, an upper bound. Neighbours are counted within 0.4 Å of the sum of their covalent radii but not across four-membered rings, and their means are over the atoms. The mean bond length averages each kind of bond's median. The formation energy is from the elements' crystals and molecules, whose runs had their own cutoff and k-meshes, with no correction. The electrons' responses are plain r²SCAN's. The spectrum is of independent electrons on a finer mesh, with the empty bands raised by HSE06's shift. Tauc's line is fitted where α is 100,000 to 400,000 per cm. The index is at 1550 nm, from that spectrum alone. The index leaves out the defects' absorption, below the Tauc gap or under 0.25 eV in r²SCAN. A nearly gapless cell's index can be a fifth from the others'.", "check_against_measurements": {"summary": "Against measurements on chalcogenide films and glasses, this method's mean error, and its root-mean-square error in a change, were: density 3% low and 4% (32 cases, and 1 with no value); Young's modulus 14% low and 20% (32 cases); index 7% high and 11% (18 cases); dielectric constant κ 4% high and 24% (8 cases, and 2 with no value); Tauc gap 22% low and 29% (27 cases). Over amorphous materials of all sorts, they were 1% high and 2% for 50 bond lengths, and 1% high and 13% for 53 coordination numbers. Between like materials the Tauc gap did no better than predicting no change. There were too few cases to judge dielectric constant κ. No formation energy or thermal conductivity was compared.", "properties": {"density": {"bar": "met", "least_change_taken_as_resolved": "10%"}, "Young's modulus": {"bar": "missed, with an error in a change of 20%, against a bar of 13% and 44% for predicting no change", "least_change_taken_as_resolved": "22%"}, "refractive index": {"bar": "missed, with an error in a change of 11%, against a bar of 3.5% and 22% for predicting no change", "least_change_taken_as_resolved": "13%"}, "mean bond length": {"bar": "missed, with an error in a change of 2.7% among films, against a bar of 2% and 22% for predicting no change", "least_change_taken_as_resolved": "4%"}, "mean coordination number": {"bar": "missed, with an error in a change of 13% (15% among films), against a bar of 10% and 69% for predicting no change", "least_change_taken_as_resolved": "17%"}}, "failed": {"Tauc gap, between like materials": "an error in a change of 29%, against a bar of 9% and 24% for predicting no change"}}, "atoms_in_the_cell": {"As": 30, "Se": 61, "Te": 9}, "density_g_per_cm3": 4.617, "youngs_modulus_gpa": 13.779, "mean_coordination": 2.32, "mean_bond_length_angstrom": 2.459, "formation_energy_ev_per_atom": -0.008, "static_dielectric_constant": 16.258, "refractive_index": 3.092, "tauc_gap_ev": 1.424, "bulk_modulus_gpa": 13.977, "shear_modulus_gpa": 5.158, "electronic_dielectric_constant": 8.859, "hse06_gap_between_levels_at_gamma_ev": 1.396, "failures": [], "structure_from_the_learned_potential": {"cubic_cell_side_angstrom": 14.384, "positions_angstrom": {"As": [[2.264, 2.582, 2.788], [9.855, 6.231, 9.063], [14.097, 12.671, 5.48], [9.505, 4.52, 5.176], [2.667, 8.46, 13.115], [8.085, 1.334, 11.274], [12.546, 2.953, 4.212], [0.473, 7.313, 1.446], [5.468, 3.766, 5.236], [13.555, 4.616, 14.29], [11.066, 7.799, 6.003], [6.495, 12.442, 1.718], [5.05, 12.49, 6.935], [12.778, 4.585, 7.448], [6.992, 6.728, 3.66], [2.8, 13.982, 0.744], [5.498, 2.047, 1.894], [11.282, 7.566, 0.454], [13.31, 12.585, 0.791], [5.232, 12.74, 11.006], [12.178, 13.695, 2.681], [9.009, 13.975, 14.368], [10.911, 11.764, 12.631], [9.42, 4.528, 12.466], [12.501, 10.999, 9.271], [1.417, 3.833, 9.565], [9.314, 9.543, 10.115], [1.943, 9.462, 5.301], [7.703, 9.026, 0.999], [3.874, 9.568, 10.303]], "Se": [[7.105, 12.741, 9.549], [10.542, 4.056, 8.21], [1.932, 2.353, 6.395], [0.132, 7.835, 5.33], [7.366, 10.45, 2.894], [7.001, 4.048, 7.089], [11.696, 5.239, 4.393], [13.45, 4.117, 9.756], [1.367, 10.067, 0.13], [2.955, 13.017, 5.839], [7.963, 4.592, 3.186], [3.976, 3.942, 1.727], [1.789, 6.956, 8.247], [14.208, 0.022, 3.799], [2.241, 13.399, 12.843], [0.319, 4.877, 2.018], [1.34, 5.99, 6.19], [3.889, 3.457, 7.101], [3.317, 8.788, 7.209], [1.0, 1.577, 10.487], [12.844, 14.289, 13.596], [7.949, 3.68, 10.712], [5.097, 10.351, 5.966], [11.766, 7.52, 8.326], [6.422, 13.549, 5.095], [4.85, 0.67, 10.43], [8.533, 13.075, 5.892], [9.643, 9.703, 12.486], [10.866, 10.821, 4.191], [11.282, 5.097, 0.585], [11.28, 11.21, 0.565], [12.107, 13.259, 6.697], [2.053, 4.996, 11.583], [4.918, 0.579, 0.038], [5.061, 6.118, 5.014], [6.623, 7.457, 9.988], [10.76, 6.227, 11.323], [4.012, 0.955, 3.464], [6.958, 9.975, 9.727], [5.91, 7.339, 1.502], [1.304, 1.499, 0.848], [1.612, 8.907, 10.996], [12.906, 2.344, 6.56], [10.321, 10.073, 6.321], [13.106, 13.282, 8.824], [2.043, 0.201, 7.334], [4.592, 9.813, 12.629], [11.22, 2.808, 12.409], [12.758, 8.084, 2.283], [9.526, 7.872, 2.102], [10.468, 1.073, 11.015], [7.904, 1.665, 13.659], [7.346, 12.161, 13.872], [3.22, 8.472, 3.47], [8.895, 6.777, 6.066], [14.159, 6.876, 13.541], [8.218, 14.079, 2.256], [13.23, 10.818, 4.15], [10.459, 1.926, 3.761], [10.176, 11.692, 9.52], [3.417, 11.849, 9.625]], "Te": [[13.287, 10.952, 11.77], [3.007, 1.404, 12.065], [11.543, 1.336, 1.146], [3.117, 10.514, 1.943], [7.34, 6.959, 12.339], [9.421, 0.79, 7.173], [5.284, 5.549, 13.619], [4.504, 4.261, 11.176], [6.929, 1.609, 7.912]]}}, "structure_relaxed_by_dft": {"cubic_cell_side_angstrom": 14.348, "positions_angstrom": {"As": [[2.171, 2.9, 2.805], [9.492, 6.196, 8.959], [14.099, 12.639, 5.496], [9.573, 4.379, 5.198], [2.98, 8.371, 13.134], [7.953, 1.232, 11.288], [12.641, 2.941, 4.377], [0.633, 7.452, 1.251], [5.549, 3.704, 5.253], [13.719, 4.67, 14.152], [10.965, 7.858, 6.153], [6.582, 12.351, 1.768], [5.268, 12.286, 6.344], [12.7, 4.775, 7.542], [7.09, 6.668, 3.638], [2.704, 14.058, 1.188], [5.396, 2.114, 1.997], [11.414, 7.587, 0.273], [13.209, 12.509, 0.691], [4.879, 12.752, 11.314], [12.157, 13.611, 2.68], [9.011, 13.936, 14.264], [10.937, 11.816, 12.437], [9.091, 4.237, 12.618], [12.537, 10.907, 9.17], [1.423, 3.678, 9.678], [9.118, 9.717, 9.893], [1.812, 9.255, 5.277], [7.844, 8.9, 0.897], [3.999, 9.515, 10.096]], "Se": [[6.96, 12.842, 9.955], [10.518, 4.088, 8.418], [1.979, 2.224, 6.42], [0.027, 7.634, 5.419], [7.755, 10.406, 2.74], [7.06, 3.959, 7.118], [11.732, 5.201, 4.411], [13.61, 4.638, 9.838], [1.806, 10.055, 0.107], [2.994, 12.88, 5.868], [8.037, 4.475, 3.242], [3.931, 4.023, 1.598], [1.874, 6.855, 8.178], [14.25, 14.273, 3.734], [2.121, 13.325, 13.185], [0.343, 5.001, 2.001], [1.299, 5.771, 6.182], [3.852, 3.52, 7.035], [3.27, 8.483, 7.11], [0.707, 1.525, 10.721], [12.798, 14.325, 13.571], [7.833, 3.558, 10.647], [4.91, 10.409, 4.984], [11.452, 7.592, 8.562], [6.517, 13.881, 4.891], [4.578, 0.712, 10.701], [8.624, 13.243, 5.573], [9.505, 9.832, 12.262], [10.817, 10.711, 4.137], [11.413, 5.128, 0.422], [11.087, 11.274, 0.446], [12.225, 13.46, 6.725], [2.262, 4.866, 11.591], [4.754, 0.571, 0.209], [5.157, 6.066, 4.987], [6.171, 6.832, 9.607], [9.768, 6.374, 11.521], [3.831, 1.12, 3.549], [6.897, 10.593, 9.279], [6.056, 7.287, 1.463], [1.172, 1.593, 1.003], [1.883, 8.666, 11.02], [12.954, 2.496, 6.8], [10.008, 10.069, 6.231], [13.256, 13.183, 8.819], [2.303, 0.141, 7.444], [4.938, 9.686, 12.398], [11.109, 2.894, 12.287], [12.86, 8.162, 2.117], [9.616, 7.611, 1.915], [10.346, 1.061, 10.981], [7.787, 1.669, 13.655], [7.277, 12.207, 13.814], [3.007, 8.202, 3.436], [8.884, 6.643, 6.126], [14.233, 6.915, 13.324], [8.298, 14.025, 2.204], [13.186, 10.725, 4.293], [10.579, 1.821, 4.012], [10.275, 11.749, 9.376], [3.388, 11.816, 9.67]], "Te": [[13.266, 10.775, 11.695], [2.664, 1.354, 12.358], [11.465, 1.322, 1.242], [3.394, 10.461, 2.309], [7.026, 7.518, 11.733], [9.198, 0.508, 7.63], [5.641, 5.372, 13.389], [4.747, 4.157, 11.123], [6.75, 1.531, 7.969]]}}, "run_times": ["melt and quench on a learned NEP in LAMMPS, and an anneal on PET-MAD-S 1.6, 6 runs (100 atoms): 894 to 984 s each on 4 vCPUs (AMD EPYC).", "r²SCAN+rVV10 relaxation in VASP, 6 runs (100 atoms): 407 to 2,408 s each on 16 vCPUs (AMD EPYC, Intel Xeon).", "r²SCAN response to a field in VASP, with no result, 2 runs: 62 to 168 s each on 16 vCPUs (AMD EPYC, Intel Xeon).", "r²SCAN+rVV10 elastic constants in VASP, 6 runs (100 atoms): 648 to 1,541 s each on 16 vCPUs (AMD EPYC, Intel Xeon).", "HSE06 levels in VASP, 4 runs (100 atoms): 182 to 328 s each on 16 vCPUs (AMD EPYC, Intel Xeon).", "r²SCAN optical spectrum in VASP, 4 runs (100 atoms): 350 to 646 s each on 16 vCPUs (AMD EPYC).", "r²SCAN response to a field in VASP, 2 runs (100 atoms): 1,173 to 1,867 s each on 16 vCPUs (AMD EPYC, Intel Xeon).", "r²SCAN+rVV10 force constants in VASP, 2 runs (100 atoms): 448 to 928 s each on 16 vCPUs (AMD EPYC, Intel Xeon)."]}